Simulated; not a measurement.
{"material": "GaN with La on 16.7% of the cation sites, stress-free", "wanted": "its permittivity, stiffness and piezoelectric constants", "series": ["GaN with 8 X on cation sites, in a cell of 48 formula units, stress-free: the element X changes", "Wurtzites with 8 La on cation sites, in a cell of 48 formula units, stress-free: the host changes", "GaN with n La on cation sites, in a cell of 48 formula units, stress-free: the number n changes"], "method": "Plane-wave PAW DFT in our DFT code, at 0 K, in a neutral periodic cell of 48 formula units, Ga40La8N48, with a smooth cutoff centred at 570 eV (510 in HSE06). Structures were searched with the learned potential PET-MAD, and relaxed on the forces of r²SCAN+rVV10. The cations are in one fixed quasi-random arrangement. The cell's a and c are relaxed, and it keeps its hexagonal shape. Values in r²SCAN, PBEsol, LDA and HSE06 are each relaxed again in that functional, on its own lattice. Gaps are between the last filled and the first empty level on four k-points that include Γ, after a search for lower electronic states. Optical permittivities and Born charges are by perturbation theory, on k-points that our DFT code refines. The ions' harmonic response, the stiffness and the Berry phases are by finite differences on a shifted 2×2×2 k-mesh, and in HSE06 on those four points.", "definitions": "Permittivities are relative and at fixed strain, stiffnesses are at fixed field, and piezoelectric constants are the proper ones. All are those of one domain, with no part from moving walls, hopping defects or a change of phase. Axis 3 is c, from a cation to the anion that it bonds along c, and the tensors are averaged about it. d33f = e33/C33 and e31f = e31 − e33·C13/C33 are a clamped film's, kt² = e33²/(e33² + ε₀·ε33·C33), and the sound speed is the longitudinal one at open circuit. The effective polar frequency is that at which one vibration with all the Born charges' strength would give the ions' part of the permittivity. The shifts are means along axis 3, for a field or a strain along it, and linearity is tested only there. Coordinations are Hoppe's effective ones.", "known_errors": ["Mean errors of r²SCAN+rVV10 against measurements at room temperature, with marks that were set beforehand: undoped wurtzites' stiffness, 5% on 15 values (mark 10%); undoped wurtzites' piezoelectric constants, 17% on 6 values (mark 20%); undoped wurtzites' static permittivity, 8% on 5 values (mark 15%); d33 in wurtzite alloys other than AlScN, 57% on 4 values (mark 30%), which misses; their gain in d33, 37% on 6 changes with doping (mark 50%); wurtzites' optical permittivity, 12% on 11 values (mark 10%) and 37% on 5 changes with doping (mark 50%), which misses.", "For GaN alone, the sizes were off by these amounts: static permittivity +0 to +1% (2 values); stiffness −2 to +5% (5 values); optical permittivity +1% (1 value).", "Most alloys' measured values are films' or resonators', and laboratories differ by up to about half, so that error may not all be the method's. Strained films, GaN's piezoelectric constants and hosts other than AlN, GaN and ZnO weren't checked against measurements.", "Against denser k-meshes, in three alloys, the semilocal permittivities, stiffnesses and e33 moved by 0.2% at most, and the shears' e by under 2%.", "In 8 polar cells VASP, along our DFT code's patterns of shifts, differed on average by 12.6% in the ions' part of ε33, 1.2% in e33 and 0.3% in C33.", "In 12 nitride alloys, the standard deviation between two or three quasi-random arrangements was 0 to 8% in e33, 1 to 12% in d33f and 0 to 5% in ε33."], "phases": {"wurtzite": {"static_permittivity_33": {"r²SCAN+rVV10": 14.41, "r²SCAN": 14.58, "PBEsol": 15.4, "LDA": 14.87, "HSE06": 13.94}, "static_permittivity_11": {"r²SCAN+rVV10": 12.75, "r²SCAN": 12.82, "PBEsol": 13.45, "LDA": 13.08, "HSE06": 12.09}, "optical_permittivity_33": {"r²SCAN+rVV10": 6.29, "r²SCAN": 6.27, "PBEsol": 6.91, "LDA": 6.74, "HSE06": 5.8}, "optical_permittivity_11": {"r²SCAN+rVV10": 6.21, "r²SCAN": 6.19, "PBEsol": 6.81, "LDA": 6.66, "HSE06": 5.73}, "e33_C_per_m2": {"r²SCAN+rVV10": 0.91, "r²SCAN": 0.85, "PBEsol": 0.97, "LDA": 1.03, "HSE06": 0.9}, "e31_C_per_m2": {"r²SCAN+rVV10": -0.52, "r²SCAN": -0.49, "PBEsol": -0.55, "LDA": -0.58, "HSE06": -0.51}, "e15_C_per_m2": {"r²SCAN+rVV10": -0.47, "r²SCAN": -0.43, "PBEsol": -0.45, "LDA": -0.49, "HSE06": -0.42}, "d33_pm_per_V": {"r²SCAN+rVV10": 5.1, "r²SCAN": 4.8, "PBEsol": 5.9, "LDA": 5.9, "HSE06": 4.9}, "d31_pm_per_V": {"r²SCAN+rVV10": -2.7, "r²SCAN": -2.5, "PBEsol": -3.1, "LDA": -3.1, "HSE06": -2.6}, "d15_pm_per_V": {"r²SCAN+rVV10": -7.2, "r²SCAN": -6.5, "PBEsol": -7.2, "LDA": -7.6, "HSE06": -6.0}, "d33f_pm_per_V": {"r²SCAN+rVV10": 3.17, "r²SCAN": 2.98, "PBEsol": 3.6, "LDA": 3.6, "HSE06": 3.11}, "e31f_C_per_m2": {"r²SCAN+rVV10": -0.85, "r²SCAN": -0.79, "PBEsol": -0.91, "LDA": -0.97, "HSE06": -0.82}, "thickness_coupling_kt2_percent": {"r²SCAN+rVV10": 2.2, "r²SCAN": 1.9, "PBEsol": 2.5, "LDA": 2.8, "HSE06": 2.2}, "C33_GPa": {"r²SCAN+rVV10": 288, "r²SCAN": 285, "PBEsol": 269, "LDA": 287, "HSE06": 288}, "C11_GPa": {"r²SCAN+rVV10": 262, "r²SCAN": 260, "PBEsol": 248, "LDA": 264, "HSE06": 267}, "C12_GPa": {"r²SCAN+rVV10": 128, "r²SCAN": 123, "PBEsol": 121, "LDA": 131, "HSE06": 123}, "C13_GPa": {"r²SCAN+rVV10": 104, "r²SCAN": 100, "PBEsol": 100, "LDA": 108, "HSE06": 102}, "C44_GPa": {"r²SCAN+rVV10": 66, "r²SCAN": 67, "PBEsol": 62, "LDA": 65, "HSE06": 70}, "sound_speed_along_c_km_per_s": {"r²SCAN+rVV10": 6.87, "r²SCAN": 6.84, "PBEsol": 6.65, "LDA": 6.79, "HSE06": 6.89}, "gap_eV": {"r²SCAN+rVV10": 1.66, "r²SCAN": 1.66, "PBEsol": 1.24, "LDA": 1.37, "HSE06": 2.51}, "lattice_constants_A": {"r²SCAN+rVV10": [3.313, 5.331], "r²SCAN": [3.322, 5.344], "PBEsol": [3.316, 5.329], "LDA": [3.285, 5.282], "HSE06": [3.322, 5.333]}, "what_explains_them_in_r²SCAN+rVV10": {"c_over_a": 1.609, "mean_u": 0.3801, "least_and_most_buckling_of_a_column_A": [0.17, 0.78], "volume_per_cation_site_A3": 25.34, "density_g_per_cm3": 6.244, "by_element": {"Ga": {"coordination": 3.9, "bond_A": 1.965, "bader_charge_e": 1.63, "born_charge_11_33_e": [2.69, 2.79], "shift_against_N_pm_per_MV_per_cm": 0.31, "shift_against_N_pm_per_percent_of_strain": 0.65}, "La": {"coordination": 4.0, "bond_A": 2.347, "bader_charge_e": 1.85, "born_charge_11_33_e": [3.88, 4.08], "shift_against_N_pm_per_MV_per_cm": 0.63, "shift_against_N_pm_per_percent_of_strain": 2.4}, "N": {"coordination": 3.5, "bond_A": 1.978, "bader_charge_e": -1.66, "born_charge_11_33_e": [-2.89, -3.0]}}, "largest_shear_stress_that_the_held_shape_leaves_GPa": 0.6, "effective_polar_frequency_11_33_per_cm": [458, 427], "ions'_part_of_the_permittivity_33": {"linear": 8.12, "between fields of ±1 MV/cm": 8.12}, "with_the_ions_clamped": {"e33_C_per_m2": -0.98, "C33_GPa": 371}, "ions'_part_of_e33_C_per_m2": {"linear": 1.89, "between strains of ±0.5%": 1.89}}}}, "changes": {"from": "GaN, stress-free", "the wurtzite phase's static permittivity along c": {"r²SCAN+rVV10": 3.87, "r²SCAN": 3.95, "PBEsol": 4.21, "LDA": 4.17, "HSE06": 3.66, "methods_agree_on_the_sign": "yes"}, "the wurtzite phase's e33, in C/m²": {"r²SCAN+rVV10": 0.12, "r²SCAN": 0.12, "PBEsol": 0.22, "LDA": 0.22, "HSE06": 0.13, "methods_agree_on_the_sign": "yes"}, "the wurtzite phase's d33 with its plane clamped, in pm/V": {"r²SCAN+rVV10": 1.21, "r²SCAN": 1.16, "PBEsol": 1.64, "LDA": 1.62, "HSE06": 1.19, "methods_agree_on_the_sign": "yes"}, "the wurtzite phase's thickness coupling kt², in %": {"r²SCAN+rVV10": 0.6, "r²SCAN": 0.5, "PBEsol": 1.0, "LDA": 1.1, "HSE06": 0.6, "methods_agree_on_the_sign": "yes"}, "the wurtzite phase's C33, in GPa": {"r²SCAN+rVV10": -116, "r²SCAN": -114, "PBEsol": -113, "LDA": -122, "HSE06": -113, "methods_agree_on_the_sign": "yes"}}, "r²SCAN+rVV10_structure_of_the_wurtzite_phase": {"cell_A": [[9.939, 0.0, 0.0], [0.0, 11.476, 0.0], [0.0, 0.0, 10.661]], "fractional_positions": {"Ga": "0.0026 0.0003 0.9980; 0.1596 0.2465 0.9954; 0.9945 0.1604 0.2437; 0.1618 0.4060 0.2416; 0.9910 0.9999 0.4987; 0.1497 0.2514 0.4939; 0.9951 0.1663 0.7474; 0.1625 0.4067 0.7533; 0.0109 0.5054 0.9944; 0.1576 0.7556 0.0039; 0.0049 0.6775 0.2477; 0.1558 0.9276 0.2455; 0.9934 0.5007 0.5093; 0.1500 0.7608 0.5029; 0.9945 0.6688 0.7498; 0.1519 0.9222 0.7560; 0.3262 0.9989 0.9999; 0.4970 0.2528 0.0067; 0.3262 0.1771 0.2419; 0.5106 0.3970 0.2457; 0.5079 0.2437 0.4889; 0.3256 0.1558 0.7524; 0.3281 0.4887 0.0164; 0.4950 0.7523 0.9978; 0.5027 0.9291 0.2539; 0.5120 0.7557 0.5164; 0.5001 0.9204 0.7521; 0.8311 0.2540 0.9881; 0.6715 0.1580 0.2561; 0.6771 0.9950 0.4998; 0.8328 0.2491 0.5082; 0.6677 0.1594 0.7379; 0.8440 0.4213 0.7532; 0.6650 0.5015 0.0012; 0.8476 0.7508 0.9945; 0.8437 0.9198 0.2562; 0.6786 0.5008 0.5162; 0.8357 0.7481 0.5104; 0.6791 0.6747 0.7557; 0.8431 0.9143 0.7452", "La": "0.3323 0.0089 0.4936; 0.5154 0.3908 0.7547; 0.3249 0.6715 0.2433; 0.3282 0.4854 0.4775; 0.3241 0.6737 0.7519; 0.6701 0.0055 0.9971; 0.8505 0.4098 0.2529; 0.6696 0.6795 0.2527", "N": "0.9966 0.0046 0.1831; 0.1533 0.2452 0.1795; 0.9909 0.1625 0.4341; 0.1192 0.4030 0.4206; 0.9965 0.0070 0.6842; 0.1608 0.2431 0.6849; 0.9957 0.1648 0.9325; 0.1660 0.4102 0.9395; 0.0368 0.5231 0.1738; 0.1451 0.7743 0.1815; 0.9954 0.6629 0.4371; 0.1370 0.9133 0.4261; 0.0075 0.5018 0.6948; 0.1308 0.7697 0.6829; 0.0061 0.6656 0.9326; 0.1637 0.9188 0.9418; 0.3293 0.0088 0.1964; 0.5060 0.2335 0.1884; 0.3266 0.2090 0.4206; 0.5406 0.4025 0.4351; 0.3232 0.9912 0.7110; 0.4919 0.2014 0.6642; 0.3313 0.1679 0.9405; 0.4942 0.4185 0.9673; 0.3368 0.4631 0.2030; 0.4959 0.7848 0.1716; 0.3313 0.6954 0.4797; 0.5270 0.9069 0.4353; 0.3195 0.4793 0.6920; 0.5275 0.7637 0.6958; 0.3259 0.6587 0.9841; 0.4741 0.9076 0.9309; 0.6742 0.9967 0.2147; 0.8278 0.2215 0.1698; 0.6749 0.1606 0.4411; 0.8341 0.4148 0.4716; 0.6746 0.9956 0.6940; 0.8313 0.2520 0.6922; 0.6583 0.2011 0.9160; 0.8400 0.4224 0.9443; 0.6526 0.4899 0.1792; 0.8592 0.7667 0.1761; 0.6699 0.6631 0.4702; 0.8359 0.9099 0.4430; 0.6920 0.5147 0.6991; 0.8381 0.7525 0.6926; 0.6698 0.6708 0.9465; 0.8602 0.9063 0.9258"}}, "run_times": ["one phase's search with PET-MAD, and its r²SCAN+rVV10 relaxations in our DFT code (96 atoms): 172 s on 4 vCPUs (AMD EPYC).", "one phase's search with PET-MAD, and its r²SCAN+rVV10 relaxations in our DFT code (96 atoms): 126 s on 8 vCPUs (AMD EPYC).", "r²SCAN+rVV10 relaxations and responses to fields and strains, for 1 phase, in our DFT code (96 atoms): 151 s on one H100.", "the phases relaxed again in r²SCAN, in our DFT code, with steps from PET-MAD (96 atoms): 55 s on 4 vCPUs (AMD EPYC).", "r²SCAN relaxations and responses to fields and strains, for 1 phase, in our DFT code (96 atoms): 87 s on one H200.", "the phases relaxed again in PBEsol, in our DFT code, with steps from PET-MAD (96 atoms): 48 s on 4 vCPUs (AMD EPYC).", "PBEsol relaxations and responses to fields and strains, for 1 phase, in our DFT code (96 atoms): 98 s on one H200.", "the phases relaxed again in LDA, in our DFT code, with steps from PET-MAD (96 atoms): 58 s on 4 vCPUs (AMD EPYC).", "LDA relaxations and responses to fields and strains, for 1 phase, in our DFT code (96 atoms): 79 s on one H200.", "HSE06 relaxations and responses to fields and strains, for 1 phase, in our DFT code (96 atoms): 274 s on one H100."]}